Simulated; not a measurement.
{"formula": "LaAgSbH", "space_group": "P4/nmm", "property": "relaxed structure and formation energy", "method": {"name": "r²SCAN", "program": "dft", "known_error": "On compounds other than oxides and halides in our tests, it missed measured formation enthalpies by 0.06 eV per atom and volumes by 1.6% on average. Its competing phases and elements may have used any of our builds. Put on one zero, their energies agreed within 0.13 meV per atom in nine of ten, but about one magnetic run in fifty ended in another state."}, "notes": ["A learned potential took the relaxation's first steps, and DFT finished it. No distortion of lower symmetry was looked for, except any that an order of spins or orbitals brings, so the crystal may be unstable against one.", "The values with spin–orbit coupling rest on a further run, with no atom moved. All the others leave it out.", "The hull is built from a list of measured and predicted phases of these elements, in the same method. Most of those were relaxed by a learned potential and then loosely by DFT, which in a few left the potential's cell as it was.", "In our tests the cohesive energies of 22 transition metals missed by 0.4 eV per atom on average, and a compound carries its elements' errors in proportion.", "The formation energy leaves out zero-point energy, which matters with so much hydrogen.", "The formation energy is relative to double hcp La, fcc Ag, rhombohedral Sb and H₂ molecules.", "Our list of phases has no other structure of this formula, so none was compared."], "caution": "Some of these results are doubtful; see the notes after them.", "values": {"formation_energy_eV_per_atom": -0.799, "energy_above_hull_meV_per_atom": 0, "cohesive_energy_eV_per_atom": 3.72, "band_gap_eV": 0.0, "states_at_fermi_level_per_eV_per_atom": 0.01, "unenhanced_sommerfeld_coefficient_mJ_per_K2_per_mol_of_atoms": 0.02, "density_g_per_cm3": 7.55, "volume_Å3_per_atom": 20.31, "magnetic_order": "none", "formation_energy_with_spin_orbit_eV_per_atom": -0.799, "band_gap_with_spin_orbit_eV": 0.0, "states_at_fermi_level_with_spin_orbit_per_eV_per_atom": 0.015, "dimensions_of_bonding": 3, "is_polar": false, "nearest_neighbours_Å": {"La–H": 2.52, "Ag–Sb": 2.86}, "neighbours": {"La": "4 H at 2.52 Å, 5 Sb (4 at 3.32 and 1 at 3.55 Å), 4 Ag at 3.69 Å and 4 La at 3.94 Å", "Ag": "4 Sb at 2.86 Å, 4 Ag at 3.12 Å and 4 La at 3.69 Å", "Sb": "4 Ag at 2.86 Å and 5 La (4 at 3.32 and 1 at 3.55 Å)", "H": "4 La at 2.52 Å [HLa₄ tetrahedron, angles 103 to 123°]"}, "lowest_mixture_of_other_formulas": [{"formula": "LaSb", "space_group": "Fm-3m", "share_of_atoms": 0.5, "formation_energy_eV_per_atom": -1.534, "structure_is_from": "the Materials Project"}, {"formula": "Ag", "share_of_atoms": 0.25}, {"formula": "H2", "share_of_atoms": 0.25}], "energy_above_that_mixture_meV_per_atom": -31}, "structure": {"origin_choice": 2, "cell": {"a": 4.416, "c": 8.329}, "sites": [["La", "2c", 0.25, 0.25, 0.3555], ["Ag", "2a", 0.75, 0.25, 0], ["Sb", "2c", 0.25, 0.25, 0.7814], ["H", "2b", 0.75, 0.25, 0.5]], "relaxed_in": "r²SCAN", "before_relaxation": {"source": "a calculated one from the Alexandria database", "space_group": "P4/nmm", "origin_choice": 2, "cell": {"a": 4.434, "c": 8.235}, "sites": [["La", "2c", 0.25, 0.25, 0.3547], ["Ag", "2a", 0.75, 0.25, 0], ["Sb", "2c", 0.25, 0.25, 0.7781], ["H", "2b", 0.75, 0.25, 0.5]]}}, "notes_on_the_results": {"notes": ["The states at the Fermi level are averaged over about 0.1 eV. The mesh of k-points doesn't resolve so few, so they and the Sommerfeld coefficient are only rough.", "Through its 4 H, La shares edges with 4 La, and corners with 4 La (La–H–La 123°). That count leaves out Ag and Sb.", "The relaxed crystal is itself among the listed phases, one from Alexandria.", "No lower state came from starting with parallel spins.", "Any gap is under 0.05 eV, as the valence and conduction bands touch or nearly do. They are at most 0.01 eV apart.", "With spin–orbit coupling it has no gap, as the valence and conduction bands overlap by at least 0.10 eV.", "Its bands, in r²SCAN, touch or overlap only slightly, and that functional can close a real gap."]}, "run_times": {"relaxation_and_ground_state": ["The learned potential PET-MAD, first guess at the structure, which DFT may not use (8 atoms): 16 s on 4 vCPUs (AMD EPYC).", "r²SCAN single point, 5 runs (8 atoms): from 10 s (75 k-points, spin-polarised) to 20 s (192 k-points, spin-polarised, light settings) on 4 vCPUs (Intel Xeon), summing to 72 s.", "r²SCAN relaxation, 2 runs (8 atoms): 16 s (216 k-points, 4 steps) and 23 s (128 k-points, 6 steps) on 4 vCPUs (Intel Xeon).", "r²SCAN single point with band energies, 2 runs (8 atoms, 294 k-points): 12 s (bands at 6 k-points) and 18 s (bands at 148 k-points) on 4 vCPUs (Intel Xeon).", "r²SCAN single point with band energies (8 atoms, 294 k-points, bands at 423 k-points): 18 s on 16 vCPUs (Intel Xeon).", "r²SCAN single point with density of states (8 atoms, 128 k-points, 1,024-point k-mesh for the density of states): 23 s on 4 vCPUs (Intel Xeon).", "r²SCAN+SOC single point with density of states (8 atoms, 128 k-points, 1,024-point k-mesh for the density of states): 14 s on 16 vCPUs (Intel Xeon).", "r²SCAN+SOC single point with band energies (8 atoms, 128 k-points, bands at 12 k-points): 11 s on 16 vCPUs (Intel Xeon).", "Together these used 23 vCPU-minutes."]}}